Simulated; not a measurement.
{"material": "amorphous Zr₀.₇La₀.₃O₁.₁₃N₀.₄₈ on monolayer MoS₂", "family": "amorphous insulators on monolayer channels", "design": {"channel": "MoS2", "host": "Zr", "guest": "La", "share": 0.3, "nitrogen": 0.3}, "what": "one periodic stack of amorphous Zr₀.₇La₀.₃O₁.₁₃N₀.₄₈ and monolayer MoS₂, with two interfaces", "formula": "La12Mo12Zr28H8N20O48S24", "method": "A stack is periodic, with one perfect trigonal prismatic sheet of 12 formula units between the two faces of a film of the insulator. The film was melted and quenched alone by the learned potential PET-MAD, with every mass set to 25 u, and four hydrogens on each face, which extra anions balance (two H₂O in an oxide). Restraints kept it within 21 Å, the anions apart, and each hydrogen on an anion near its face. That potential, with D3's dispersion, laid the sheet on the film and set the stack's height. Then r²SCAN+rVV10 relaxed its atoms for up to about eight steps at Γ, and r²SCAN at one other k-point lined up the sheet and the film's middle by the potentials at their atoms. The insulator's edges are medians over 6 cells of the glass alone, which PET-MAD quenched and r²SCAN relaxed. They are from PBE0 with 1/ε∞ of exact exchange, in one snapshot of PET-MAD's zero-point and 300 K vibrations. The sheet is cut from the 2H crystal, as r²SCAN+rVV10 relaxes that. Its edges are the free sheet's in HSE06, each moved as spin–orbit coupling moves r²SCAN's. The code is our DFT code, but for the crystal, the spin–orbit shifts and the glass's ε∞, which are VASP's.", "check_against_measurements": {"summary": "This method failed its check, against 20 barriers for holes by photoemission on MoS₂ and WS₂ of one or more layers. A change of insulator was 1.31 eV off (root mean square), where 0.5 was allowed and predicting no change gives 1.28. The values were 1.0 eV off, and the worst, one each of TiO₂ and ZnO, 2.5 eV. Three changes of channel on silica were 0.95 eV off, against 0.57. Six conduction edges by internal photoemission were from 0.4 eV too low to 1.4 eV too high. These figures are from before hydrogen was tethered to the anions in the melt. The channel's gap, which the barrier for electrons subtracts, is unchecked, as are the density, the permittivity and the bonds.", "properties": {}}, "caveats": ["The barriers rest on the dipoles of the film's faces, which the potential and the assumed amount of hydrogen set, and the standard errors leave that out. The potential feels no long-range field, and nothing keeps a film unpolarised. So a stack's barriers are for the film's middle, between faces whose own can differ by 2 eV. An insulator that is grown on a sheet may meet it quite differently, and its screening of the sheet's gap isn't included.", "A stack has a gap if r²SCAN gives it over 0.3 eV at its one k-point. The others are averaged in, and the mean is unsound if they are the majority.", "By our own rule, a cell is partly crystallised if its cations' strongest Bragg peak is over half a perfect crystal's. Glassy ones have 0.15 to 0.4 of it, and some lie between.", "The hybrid's gaps of these glasses can miss those of real films by about 2 eV either way. Silica's is 9.9 eV against a measured 8.9 (Afanas'ev and Stesmans, 2000).", "The quick quench leaves defects in some films, such as molecules of water, or silicon with under four anions."], "against_photoemission": "This very pair wasn't compared. In the check's ZrO₂ on monolayer MoS₂, the barrier for holes is 1.51 eV below one group's measured value. In the check's ZrO₂ on multilayer MoS₂, the barrier for holes is 0.23 eV above one group's measured value. Those two groups' measurements conflict by about 1.7 eV, once the calculated change with thickness is allowed for. Nitrogen moves the valence edge, and this design may miss by another amount.", "this_stack": {"electron_barrier_ev": 2.219, "hole_barrier_ev": -0.429, "r2scan_gap_at_one_k_point_ev": 0.968}, "mean_of_all_stacks": {"electron_barrier_ev": 2.581, "hole_barrier_ev": -0.789, "percent_with_a_gap": 93.75}, "partly_crystallised": false, "strongest_bragg_peak_of_the_cations": 0.363, "closest_pair_across_without_hydrogen": {"atoms": "S–O", "angstrom": 2.84}, "hydrogens_on_no_anion": 0, "oxygens_with_two_or_more_hydrogens": 0, "quench_ps": 14.7, "structure_from_learned_potential": {"lattice_angstrom": [[11.0, 0.0, 0.0], [-5.5, 9.526, 0.0], [0.0, 0.0, 24.713]], "sites_fractional": [["Mo", 0.1677, 0.6658, 0.0575], ["S", 0.833, 0.3332, 0.9968], ["S", 0.8373, 0.333, 0.1214], ["Mo", 0.3344, 0.9992, 0.0585], ["S", 0.9999, 0.6652, 0.9953], ["S", 0.004, 0.6676, 0.1215], ["Mo", 0.1679, 0.1656, 0.0573], ["S", 0.8351, 0.8315, 0.9951], ["S", 0.8361, 0.8341, 0.1212], ["Mo", 0.335, 0.4985, 0.0565], ["S", 0.0014, 0.165, 0.9936], ["S", 0.0003, 0.1645, 0.1193], ["Mo", 0.5017, 0.8332, 0.0577], ["S", 0.168, 0.4988, 0.9938], ["S", 0.169, 0.4984, 0.119], ["Mo", 0.5028, 0.334, 0.0595], ["S", 0.1687, 0.9988, 0.9952], ["S", 0.1678, 0.0001, 0.1209], ["Mo", 0.6695, 0.6665, 0.0586], ["S", 0.3375, 0.3321, 0.995], ["S", 0.3329, 0.3342, 0.1203], ["Mo", 0.8354, 0.9985, 0.0575], ["S", 0.5034, 0.6666, 0.9948], ["S", 0.4995, 0.6659, 0.1199], ["Mo", 0.6686, 0.1655, 0.0591], ["S", 0.3354, 0.834, 0.9949], ["S", 0.3344, 0.8314, 0.121], ["Mo", 0.836, 0.5007, 0.0594], ["S", 0.5023, 0.1684, 0.9966], ["S", 0.5012, 0.1638, 0.1219], ["Mo", 0.0018, 0.8324, 0.0582], ["S", 0.6694, 0.4997, 0.9964], ["S", 0.6709, 0.5025, 0.1228], ["Mo", 0.0015, 0.3312, 0.0572], ["S", 0.6697, 0.0002, 0.9956], ["S", 0.6691, 0.9981, 0.121], ["O", 0.342, 0.8705, 0.6263], ["Zr", 0.4032, 0.3598, 0.5157], ["Zr", 0.0573, 0.4247, 0.5116], ["Zr", 0.6987, 0.3603, 0.4742], ["Zr", 0.1609, 0.2387, 0.73], ["Zr", 0.3938, 0.7903, 0.5549], ["N", 0.257, 0.1531, 0.3342], ["O", 0.0699, 0.3715, 0.7495], ["O", 0.1724, 0.2859, 0.4054], ["Zr", 0.1305, 0.9173, 0.343], ["O", 0.2249, 0.6375, 0.521], ["O", 0.5441, 0.0449, 0.8886], ["O", 0.8798, 0.894, 0.6965], ["La", 0.0241, 0.2933, 0.8334], ["Zr", 0.2163, 0.3566, 0.6107], ["N", 0.2995, 0.3691, 0.7973], ["O", 0.7237, 0.9311, 0.4196], ["O", 0.1082, 0.5173, 0.4362], ["O", 0.2779, 0.6528, 0.3193], ["Zr", 0.3918, 0.3381, 0.3794], ["Zr", 0.7491, 0.5396, 0.7917], ["O", 0.0593, 0.4032, 0.3312], ["La", 0.3238, 0.5456, 0.2386], ["O", 0.4206, 0.5002, 0.4386], ["N", 0.9832, 0.9148, 0.4032], ["N", 0.0145, 0.0929, 0.7887], ["O", 0.547, 0.3384, 0.3357], ["Zr", 0.4106, 0.0763, 0.4588], ["N", 0.0564, 0.7085, 0.3691], ["O", 0.9573, 0.8803, 0.2953], ["La", 0.0461, 0.5174, 0.6898], ["La", 0.6704, 0.5405, 0.2818], ["O", 0.2694, 0.1291, 0.4993], ["O", 0.7097, 0.1291, 0.5676], ["O", 0.5605, 0.6352, 0.245], ["N", 0.0217, 0.8275, 0.5922], ["N", 0.5497, 0.798, 0.6188], ["La", 0.8318, 0.0497, 0.6308], ["Zr", 0.701, 0.2178, 0.726], ["N", 0.3062, 0.9382, 0.4013], ["O", 0.7859, 0.1683, 0.7997], ["Zr", 0.8837, 0.6932, 0.4177], ["N", 0.3375, 0.4405, 0.3251], ["O", 0.8591, 0.7523, 0.8031], ["O", 0.8473, 0.4615, 0.2914], ["O", 0.2659, 0.1297, 0.7371], ["O", 0.2944, 0.9485, 0.2854], ["O", 0.606, 0.2603, 0.6593], ["O", 0.8549, 0.2745, 0.6605], ["La", 0.0493, 0.0963, 0.4686], ["Zr", 0.0607, 0.5788, 0.2986], ["La", 0.0886, 0.92, 0.7766], ["N", 0.5443, 0.7255, 0.8125], ["O", 0.4907, 0.3062, 0.4504], ["Zr", 0.7157, 0.0429, 0.4918], ["O", 0.8751, 0.5377, 0.6296], ["O", 0.6602, 0.0084, 0.7062], ["O", 0.5996, 0.3545, 0.5505], ["O", 0.0928, 0.4411, 0.598], ["O", 0.1981, 0.3355, 0.5228], ["Zr", 0.6554, 0.217, 0.8474], ["O", 0.9088, 0.1205, 0.3363], ["Zr", 0.1995, 0.746, 0.4465], ["Zr", 0.2567, 0.5184, 0.3836], ["O", 0.0257, 0.727, 0.4825], ["Zr", 0.4068, 0.5457, 0.7543], ["N", 0.1426, 0.2798, 0.2348], ["Zr", 0.1172, 0.2383, 0.3209], ["Zr", 0.5799, 0.7179, 0.4358], ["O", 0.4921, 0.3169, 0.23], ["O", 0.0774, 0.1833, 0.65], ["Zr", 0.758, 0.3209, 0.5991], ["Zr", 0.6558, 0.7398, 0.5582], ["O", 0.6376, 0.8475, 0.307], ["La", 0.5413, 0.435, 0.6448], ["O", 0.9213, 0.2116, 0.4843], ["Zr", 0.8878, 0.6437, 0.547], ["O", 0.0536, 0.7472, 0.715], ["O", 0.7359, 0.6566, 0.6125], ["N", 0.5727, 0.4901, 0.7462], ["N", 0.3457, 0.9217, 0.514], ["O", 0.5791, 0.1214, 0.3085], ["Zr", 0.9172, 0.75, 0.66], ["La", 0.2553, 0.0101, 0.5872], ["O", 0.87, 0.3689, 0.8724], ["N", 0.634, 0.156, 0.4512], ["La", 0.4485, 0.8851, 0.3355], ["O", 0.8223, 0.9534, 0.546], ["Zr", 0.4489, 0.2959, 0.787], ["Zr", 0.4242, 0.1595, 0.287], ["N", 0.8755, 0.4407, 0.5271], ["N", 0.3249, 0.429, 0.6815], ["O", 0.3465, 0.6894, 0.7257], ["O", 0.1366, 0.5959, 0.2285], ["O", 0.8255, 0.4343, 0.7492], ["O", 0.7937, 0.4683, 0.4088], ["N", 0.6138, 0.3856, 0.8436], ["Zr", 0.4679, 0.8507, 0.6786], ["La", 0.7758, 0.932, 0.776], ["O", 0.3395, 0.2619, 0.5932], ["Zr", 0.832, 0.9106, 0.3458], ["N", 0.5579, 0.8144, 0.5044], ["O", 0.7108, 0.6868, 0.3748], ["N", 0.5346, 0.161, 0.776], ["O", 0.3982, 0.7223, 0.412], ["O", 0.4658, 0.5307, 0.5641], ["La", 0.7908, 0.2794, 0.3496], ["N", 0.7435, 0.6628, 0.4932], ["H", 0.6097, 0.7684, 0.2794], ["H", 0.4841, 0.317, 0.1912], ["H", 0.183, 0.2309, 0.2123], ["H", 0.057, 0.2662, 0.2138], ["H", 0.8805, 0.417, 0.9062], ["H", 0.57, 0.6874, 0.8457], ["H", 0.4864, 0.9832, 0.9167], ["H", 0.4883, 0.7694, 0.8275]]}, "structure_after_r2scan": {"lattice_angstrom": [[11.0, 0.0, 0.0], [-5.5, 9.526, 0.0], [0.0, 0.0, 24.713]], "sites_fractional": [["Mo", 0.1511, 0.6624, 0.0557], ["S", 0.8144, 0.3275, 0.9941], ["S", 0.8189, 0.3297, 0.1202], ["Mo", 0.3172, 0.9962, 0.0564], ["S", 0.9834, 0.6621, 0.993], ["S", 0.986, 0.6629, 0.1197], ["Mo", 0.1512, 0.1628, 0.0558], ["S", 0.8175, 0.8292, 0.9933], ["S", 0.8178, 0.8286, 0.1202], ["Mo", 0.3177, 0.4963, 0.0546], ["S", 0.9836, 0.1617, 0.9926], ["S", 0.9846, 0.1629, 0.119], ["Mo", 0.4841, 0.8298, 0.0561], ["S", 0.15, 0.4956, 0.9918], ["S", 0.1516, 0.4955, 0.1179], ["Mo", 0.4856, 0.3304, 0.0567], ["S", 0.1508, 0.9957, 0.9929], ["S", 0.1506, 0.9965, 0.1196], ["Mo", 0.6513, 0.663, 0.0566], ["S", 0.3191, 0.3288, 0.9924], ["S", 0.3179, 0.331, 0.1186], ["Mo", 0.8176, 0.9951, 0.0569], ["S", 0.486, 0.6643, 0.9924], ["S", 0.4826, 0.6625, 0.1186], ["Mo", 0.6506, 0.1619, 0.0573], ["S", 0.3181, 0.8307, 0.9927], ["S", 0.3165, 0.8285, 0.1195], ["Mo", 0.8178, 0.4961, 0.0568], ["S", 0.4851, 0.1642, 0.9941], ["S", 0.4834, 0.1613, 0.12], ["Mo", 0.9841, 0.8291, 0.0564], ["S", 0.6517, 0.4966, 0.9934], ["S", 0.6527, 0.4981, 0.12], ["Mo", 0.984, 0.329, 0.0557], ["S", 0.6527, 0.9964, 0.9943], ["S", 0.6505, 0.9946, 0.1203], ["O", 0.3571, 0.8747, 0.6279], ["Zr", 0.4091, 0.3608, 0.5165], ["Zr", 0.0612, 0.4182, 0.512], ["Zr", 0.7024, 0.3613, 0.4747], ["Zr", 0.1672, 0.2342, 0.7312], ["Zr", 0.4103, 0.7888, 0.5591], ["N", 0.2696, 0.1608, 0.3333], ["O", 0.0771, 0.3683, 0.7495], ["O", 0.1779, 0.2895, 0.3984], ["Zr", 0.1401, 0.9271, 0.3443], ["O", 0.2371, 0.6339, 0.5271], ["O", 0.5687, 0.0727, 0.896], ["O", 0.8908, 0.8966, 0.6979], ["La", 0.0401, 0.2965, 0.8341], ["Zr", 0.2164, 0.3492, 0.6118], ["N", 0.305, 0.3726, 0.7985], ["O", 0.7051, 0.9229, 0.4168], ["O", 0.118, 0.5222, 0.4384], ["O", 0.2712, 0.6516, 0.3187], ["Zr", 0.3964, 0.3402, 0.3805], ["Zr", 0.7599, 0.5487, 0.7898], ["O", 0.0678, 0.3988, 0.3262], ["La", 0.3356, 0.5429, 0.2446], ["O", 0.4191, 0.4919, 0.4466], ["N", 0.9849, 0.9168, 0.4047], ["N", 0.0257, 0.0931, 0.792], ["O", 0.554, 0.3282, 0.3394], ["Zr", 0.4138, 0.0749, 0.458], ["N", 0.027, 0.71, 0.3497], ["O", 0.9973, 0.9774, 0.2997], ["La", 0.0522, 0.5162, 0.6911], ["La", 0.6637, 0.5383, 0.2889], ["O", 0.2752, 0.1241, 0.5006], ["O", 0.7117, 0.1259, 0.5671], ["O", 0.5686, 0.6205, 0.2327], ["N", 0.0387, 0.8302, 0.5926], ["N", 0.5637, 0.799, 0.6216], ["La", 0.8326, 0.0456, 0.6316], ["Zr", 0.7043, 0.2186, 0.7256], ["N", 0.2993, 0.9255, 0.4039], ["O", 0.7978, 0.171, 0.8017], ["Zr", 0.8942, 0.6927, 0.4147], ["N", 0.4011, 0.4892, 0.3321], ["O", 0.8608, 0.7579, 0.8067], ["O", 0.842, 0.4511, 0.2853], ["O", 0.2774, 0.1334, 0.7424], ["O", 0.3001, 0.9497, 0.2881], ["O", 0.6117, 0.2597, 0.6599], ["O", 0.8568, 0.2702, 0.6618], ["La", 0.0483, 0.0843, 0.4754], ["Zr", 0.0548, 0.5713, 0.2926], ["La", 0.0937, 0.9189, 0.7806], ["N", 0.5434, 0.7336, 0.8084], ["O", 0.4948, 0.3057, 0.4506], ["Zr", 0.7168, 0.0417, 0.4912], ["O", 0.8835, 0.5377, 0.6285], ["O", 0.6645, 0.009, 0.7088], ["O", 0.6025, 0.3481, 0.5518], ["O", 0.0859, 0.4266, 0.5976], ["O", 0.1996, 0.3276, 0.5236], ["Zr", 0.6786, 0.235, 0.8471], ["O", 0.8909, 0.1231, 0.3466], ["Zr", 0.2265, 0.7463, 0.4562], ["Zr", 0.2494, 0.5108, 0.3795], ["O", 0.0365, 0.7218, 0.4787], ["Zr", 0.4074, 0.545, 0.753], ["N", 0.1481, 0.2814, 0.2393], ["Zr", 0.0923, 0.1994, 0.3222], ["Zr", 0.5723, 0.7034, 0.436], ["O", 0.4948, 0.3153, 0.2307], ["O", 0.0806, 0.178, 0.6522], ["Zr", 0.7655, 0.3202, 0.599], ["Zr", 0.6711, 0.7378, 0.5569], ["O", 0.6443, 0.8414, 0.301], ["La", 0.547, 0.435, 0.6448], ["O", 0.9251, 0.2069, 0.4835], ["Zr", 0.9053, 0.6451, 0.5464], ["O", 0.0423, 0.7329, 0.72], ["O", 0.7454, 0.6601, 0.6154], ["N", 0.5769, 0.4923, 0.7473], ["N", 0.3642, 0.919, 0.5133], ["O", 0.5823, 0.1118, 0.3071], ["Zr", 0.9263, 0.7532, 0.6602], ["La", 0.2724, 0.0151, 0.589], ["O", 0.896, 0.388, 0.8727], ["N", 0.6372, 0.1567, 0.4499], ["La", 0.4519, 0.8811, 0.3373], ["O", 0.8338, 0.9563, 0.5443], ["Zr", 0.4597, 0.3048, 0.7918], ["Zr", 0.4325, 0.1606, 0.2876], ["N", 0.8808, 0.4385, 0.5266], ["N", 0.3265, 0.4267, 0.6816], ["O", 0.3362, 0.6813, 0.7237], ["O", 0.1425, 0.5894, 0.224], ["O", 0.8305, 0.4307, 0.7515], ["O", 0.7994, 0.4685, 0.4093], ["N", 0.6326, 0.4016, 0.845], ["Zr", 0.4751, 0.8473, 0.6812], ["La", 0.7853, 0.9383, 0.7776], ["O", 0.343, 0.2598, 0.5952], ["Zr", 0.8261, 0.9155, 0.3512], ["N", 0.5661, 0.8077, 0.5053], ["O", 0.7167, 0.6912, 0.3771], ["N", 0.5473, 0.1716, 0.7805], ["O", 0.3918, 0.7143, 0.4138], ["O", 0.4775, 0.5307, 0.5654], ["La", 0.785, 0.2779, 0.3495], ["N", 0.7527, 0.6563, 0.4955], ["H", 0.6199, 0.7701, 0.2722], ["H", 0.4734, 0.3353, 0.1954], ["H", 0.1566, 0.2105, 0.2153], ["H", 0.0665, 0.2895, 0.2234], ["H", 0.9052, 0.4568, 0.8989], ["H", 0.5697, 0.6971, 0.8418], ["H", 0.4748, 0.9982, 0.9012], ["H", 0.4851, 0.7754, 0.8226]]}, "definitions": "The barrier for holes is the channel's valence edge less the insulator's, and that for electrons is the insulator's conduction edge less the channel's. By our own rule, the glass's valence edge passes over one filled level for every 20 anions, which in oxides usually puts it 0.2 to 0.7 eV under the highest, and with nitrogen can put it further. Its conduction edge passes over up to as many empty levels that are spread over fewer than ten atoms.", "run_times": ["r²SCAN and HSE06 on the channel in our DFT code, 2 runs (3 to 12 atoms): 8 to 30 s each on 16 vCPUs (AMD EPYC, Intel Xeon).", "melt, quench and vibrations of the glass with PET-MAD, 6 runs (97 atoms): 1,765 to 2,330 s each on 4 vCPUs (AMD EPYC).", "r²SCAN relaxation of the glass in our DFT code, 6 runs (97 atoms): 179 to 598 s each on 16 vCPUs (AMD EPYC).", "levels of the glass in our DFT code, once with HSE06 and twice with dielectric-dependent PBE0, 6 runs (97 atoms): 242 to 508 s each on 16 vCPUs (AMD EPYC, Intel Xeon).", "melt and quench of the film with PET-MAD, 16 runs (116 atoms): 1,036 to 2,234 s each on 4 vCPUs (AMD EPYC, Intel Xeon).", "relaxation of the sheet on the film with PET-MAD and D3, 16 runs (152 atoms): 264 to 747 s each on 4 vCPUs (AMD EPYC, Intel Xeon).", "r²SCAN+rVV10 relaxation of the stack in our DFT code, 16 runs (152 atoms): 82 to 581 s each on 16 vCPUs (AMD EPYC, Intel Xeon)."]}